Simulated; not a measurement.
{"formula": "Mg2CoRh5B2", "space_group": "P4/mbm", "property": "surface energy and work function", "of": {"face": "(2 1 0)", "terminations": ["Mg, with Mg at 0.62 Å and CoRh3 at 0.73 Å beneath it as cut", "Rh2B2, with Rh at 0.25 Å beneath it as cut"]}, "method": {"name": "r²SCAN on a slab", "program": "dft", "known_error": "In our r²SCAN tests on four faces of Fe and Ni, work functions were 0.25 to 1.0 eV too low, and Fe's mean surface energy matched measurement; other magnets' are untested."}, "notes": ["The slab was started in the crystal's magnetic order, and no other was tried at the face.", "The surface stress is rough: in our test on one face of a metal, it went from 0.8 to 1.9 N/m with the mesh and the thickness.", "The moments are sizes, for each element's outermost atoms, however deep those lie. Each is within a sphere whose radius is about 0.4 of its atom's shortest bond, so a change in that bond at the face changes the value by that alone.", "The cut breaks 23.2 Mg–Rh (2.74 to 2.90 Å), 13.2 Rh–Rh (2.73 to 2.98 Å), 9.9 Co–Rh (2.56 Å), 9.9 Mg–B (2.60 to 2.86 Å) and 6.6 Rh–B (2.13 to 2.21 Å) bonds per nm², for the two new faces together.", "The slab's two sides differ, so its energy and stress are their means, and any pair of numbers is in the order of the terminations.", "The slab is bare and stoichiometric. A learned potential (PET-OMat) chose its cut and starting positions, from which r²SCAN relaxed it, with its middle held. A reconstruction may have been missed, and no other thickness was tried.", "The remaining notes are on the crystal's structure and ground state.", "r²SCAN can give a metal moments that are too large, or that the real one lacks, and can choose the wrong order."], "caution": "Some of these results are doubtful; see the notes after them.", "values": {"mean_surface_energy_J_per_m2": 2.11, "work_function_eV": [4.14, 4.96], "mean_tensile_surface_stress_averaged_over_directions_N_per_m": 1.3, "outer_atoms_move_out_from_slab_middle_A": [{"Mg": -0.28}, {"B": {"least": -0.42, "greatest": -0.27}, "Rh": -0.16}], "moment_within_spheres_of_topmost_atoms_μB": [{"Co": 2.28}, {"Co": 2.26}], "their_moment_within_spheres_in_the_crystal_μB": [{"Co": 2.32}, {"Co": 2.32}]}, "structure": {"cell": {"a": 9.312, "c": 2.901}, "sites": [["Mg", "4g", 0.1761, 0.6761, 0], ["Co", "2a", 0, 0, 0], ["Rh", "2c", 0, 0.5, 0.5], ["Rh", "8j", 0.0712, 0.2151, 0.5], ["B", "4g", 0.3734, 0.8734, 0]], "relaxed_in": "r²SCAN", "starting_structure": "a calculated one from the Materials Cloud three-dimensional crystals database, as copied in the data set Massive Atomic Diversity", "slab": {"atoms": 60, "thickness_A": 12.5, "surface_cell": {"a": 2.9, "b": 20.82, "gamma": 90.0}}}, "ground_state": {"method": "r²SCAN", "program": "dft", "energy_above_hull_meV_per_atom": 0, "magnetic_order": "ferromagnetic"}, "notes_on_the_results": {"notes": ["The final run, on a finer mesh than the relaxation's, leaves forces of up to 0.10 eV/Å, so the moves are rough.", "Another cut of this face gives 2.11 J/m², as the mean of its two sides."]}, "run_times": {"this_property": ["The learned potential PET-OMat, first guess at the structure, which DFT may not use (20 atoms): 11 s on 4 vCPUs (AMD EPYC).", "The learned potential PET-OMat, screening and relaxations of candidate slabs, 4 runs: from 48 s (at most 109 atoms, 2 faces) to 2.5 min (at most 96 atoms, 7 faces) on 16 vCPUs, summing to 5.7 min.", "r²SCAN relaxation in a fixed cell, 6 runs (spin-polarised, cell with vacuum): from 1.9 min (40 atoms, 39 k-points, 5 steps) to 6.5 min (60 atoms, 26 k-points, 5 steps) on 16 vCPUs (AMD EPYC), summing to 23 min.", "r²SCAN single point, 9 runs (spin-polarised): from 61 s (20 atoms, 950 k-points) to 5.9 min (60 atoms, 57 k-points, cell with vacuum) on 16 vCPUs (AMD EPYC), summing to 29 min.", "Together these used 15 vCPU-hours.", "These runs were for 6 cuts of its faces together."]}}